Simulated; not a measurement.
{"what": "The passage of one Sb atom through graphene with a single C vacancy.", "series": ["Metals through graphene with a single C vacancy (the metal changes)", "Sb through openings in graphene (the opening changes)"], "method": "Plane-wave PAW DFT in our DFT code, with a smooth cutoff about 390 eV, Gaussian smearing of 0.05 eV, a dipole correction and a search for lower electronic states at each minimum and top. Structures, and every value that names no other method, are from r²SCAN+rVV10 on a shifted 2×2 k-mesh, at its own lattice constant. The values of HSE06+rVV10, rev-vdW-DF2, RPBE are single points at those structures, and not their own minima or saddles. HSE06's rVV10 has our DFT code's own fitted damping. RPBE has no dispersion. Each value under energies includes the change that r²SCAN+rVV10 gave on a shifted 4×4 k-mesh. The periodic cell is neutral, with one guest, and the sheet free-standing, with no substrate, metal film or field. Energies are static, with no zero-point or thermal terms, and with collinear spin and no spin–orbit coupling.", "search": "The learned potential PET-MAD-S 1.6 proposed the structures: it dropped the atom on up to ten spots of each face (or of one, where they're alike) and put it at 16 random places in the sheet, all within 2.3 Å of the defect's middle, and relaxed 15 ways through, of which 1 had its minima relaxed in DFT. The minima and tops given here were then relaxed in r²SCAN+rVV10, with every atom free and the cell fixed, the tops by a climbing elastic band. The atom was also dropped into the widest channel in r²SCAN+rVV10 itself. The path is the lowest over all those hops, which may be joined through copies by symmetry. Hops that looked far lower than the highest weren't climbed. No path was tried on which the atom stays behind in place of one of the sheet's, so a lower route may exist.", "lab_check": "The barriers are unchecked, as we found no measured one for a metal's passage through a known opening. Against related measurements, mostly on supported sheets or bulk crystals, r²SCAN+rVV10 missed two of our marks. Taking a top under the free atom's energy plus 0.3 eV as passable, it gave 4 of 5 reported outcomes (3 of them inferred with DFT's help), but not the only one that was blocked, Au at bilayer silica. For K on graphene it gave a binding 46% (0.46 eV) stronger, and a height just over 7% lower, than those on graphite, against marks of 25% and 7%. It met our marks on 6 bond lengths in graphene's holes (1.2% off on average; 4 are EXAFS fits of N-doped carbon powders) and on adatoms' sites and magnetism (5 of 6 right, but not Co's site).", "known_errors": "The search can miss a lower path or minimum. A second one, with other random starts and twice the effort, moved 5 of 58 random cases' barriers by over 0.1 eV: one down by 0.4 eV (53%), and four up by 8 to 14%. Another learned potential led DFT to a barrier over 0.1 eV lower in 2 of 27 (by 4 to 5%), and to such a deeper minimum in 1 of 28 (by 7% of its binding). Cells about twice as large moved 10 barriers by 0.05 eV on average (1.5% of their mean, but 45% of the smallest), and their binding energies by up to 7%, though the cases that depend most on the k-mesh weren't among them. In 4 cases VASP, on the same structures, differed by up to 0.02 eV in the barrier (at most 8%) and up to 0.13 eV in the binding energy (29% of that one).", "definitions": "A minimum counts if the guest has pulled none of the sheet's atoms from its place and lies within 3.1 Å of the defect's axis, or else only where no other was found. A landing is the lowest such one that an atom dropped from that side relaxed into, which can lie within the sheet, or at which the proposed paths stopped at over 0.5 Å from the middle on that side, if the way from there has the same top. A barrier is the path's top over that landing, so it leaves out the energy to get away again afterwards. The binding energy is the free atom's and the empty sheet's, less that of the deepest minimum that counts, which needn't lie on the path. A height is over the sheet's middle plane, as that lies about the atom. The solid metal is rhombohedral Sb.", "empty_sheet": {"cell": "C71", "unstrained_lattice_constant_A": 2.455, "faces_are_alike": true, "widest_straight_channel_radius_to_the_nuclei_A": 1.4, "buckling_A": 0.01, "cell_moment_muB": {"r²SCAN+rVV10": 2.0, "HSE06+rVV10": 2.0, "rev-vdW-DF2": 1.86, "RPBE": 1.96}, "work_function_of_the_upper_face_eV": 4.51, "about": "This is the lowest form that was found from starts near the plain cut. One whose atoms have hopped to other sites could be lower.", "largest_move_as_the_opening_relaxed_A": 0.2}, "free_atom_moment_muB": {"r²SCAN+rVV10": 3.0, "HSE06+rVV10": 3.0, "rev-vdW-DF2": 3.0, "RPBE": 3.0}, "energies": {"barrier_from_above_eV": {"r²SCAN+rVV10": 5.75, "HSE06+rVV10": 5.58, "rev-vdW-DF2": 5.63, "RPBE": 5.74}, "binding_energy_eV": {"r²SCAN+rVV10": 5.05, "HSE06+rVV10": 5.39, "rev-vdW-DF2": 5.2, "RPBE": 4.42}, "top_over_the_free_atom_eV": {"r²SCAN+rVV10": 0.7, "HSE06+rVV10": 0.19, "rev-vdW-DF2": 0.43, "RPBE": 1.32}, "deepest_minimum_over_the_solid_metal_eV": {"r²SCAN+rVV10": -2.26}, "top_over_the_solid_metal_eV": {"r²SCAN+rVV10": 3.49}, "deepest_minimum_over_an_adatom_on_the_perfect_sheet_eV": {"r²SCAN+rVV10": -4.88, "HSE06+rVV10": -5.2, "rev-vdW-DF2": -5.02, "RPBE": -4.51}, "top_over_an_adatom_on_the_perfect_sheet_eV": {"r²SCAN+rVV10": 0.87, "HSE06+rVV10": 0.38, "rev-vdW-DF2": 0.61, "RPBE": 1.23}}, "agreement": {"barrier_from_above": "The 4 functionals span 0.17 eV (3% of r²SCAN+rVV10's value), and agree on the sign.", "binding_energy": "The 4 functionals span 0.97 eV (19% of r²SCAN+rVV10's value), and agree on the sign.", "top_over_the_free_atom": "The 4 functionals span 1.13 eV (161% of r²SCAN+rVV10's value), and agree on the sign."}, "rates": {"about": "log₁₀ of the passages a second of an atom at the upper landing, by Arrhenius's law with an assumed, and not calculated, attempt frequency of 10¹³ per second. It leaves out getting away on the far side, and the atom's leaving by easier ways.", "at_100_C": {"r²SCAN+rVV10": -64.7, "HSE06+rVV10": -62.4, "rev-vdW-DF2": -63.0, "RPBE": -64.5, "spread_in_decades": 2.3}, "at_400_C": {"r²SCAN+rVV10": -30.0, "HSE06+rVV10": -28.8, "rev-vdW-DF2": -29.2, "RPBE": -30.0, "spread_in_decades": 1.3}}, "landing_from_above": {"height_A": 1.6, "nearest_neighbours_A": {"C": [2.08, 2.08, 2.08]}, "guest_hirshfeld_moment_muB": 0.05, "guest_bader_charge_e": 1.21, "largest_move_of_a_sheet_atom_A": 0.85, "cell_moment_muB": {"r²SCAN+rVV10": 1.0, "HSE06+rVV10": 1.0, "rev-vdW-DF2": 0.0, "RPBE": 0.86}, "work_function_of_the_upper_face_eV": 4.26}, "top_of_the_path": {"height_A": -0.21, "nearest_neighbours_A": {"C": [1.88, 1.88, 1.88]}, "guest_hirshfeld_moment_muB": 0.26, "guest_bader_charge_e": 1.54, "largest_move_of_a_sheet_atom_A": 1.19, "cell_moment_muB": {"r²SCAN+rVV10": 0.96, "HSE06+rVV10": 1.0, "rev-vdW-DF2": 0.0, "RPBE": 0.25}, "about_the_moments": "On the finer k-mesh r²SCAN+rVV10 gives the cell 0.01 μB, so these moments, and the splitting of any levels, come partly from the coarser one.", "work_function_of_the_upper_face_eV": 3.72, "energy_of_bending_the_sheet_alone_eV": 3.82}, "path": {"about": "From above to below, in r²SCAN+rVV10, without the finer mesh. Energies count from the landing from above, and the images' include the smearing's entropy.", "steps": [{"minimum_eV": 0.0, "height_A": 1.6, "nearest_neighbours_A": {"C": [2.08, 2.08, 2.08]}}, {"hop": "climbed", "top_eV": 5.86, "images_height_A": [1.6, 1.54, 1.41, 1.09, -0.21, -1.24, -1.6], "images_eV": [0.0, 0.4, 1.34, 2.7, 5.86, 1.16, 0.0], "images_cell_moment_muB": [1.0, 1.0, 1.0, 1.0, 1.0, 1.0, 1.0]}, {"minimum_eV": 0.0, "height_A": -1.6, "nearest_neighbours_A": {"C": [2.08, 2.08, 2.08]}}], "crosses_this_far_from_the_axis_A": 0.0}, "structures": {"about": "Cartesian positions in Å, from r²SCAN+rVV10, of the guest and of 24 of the sheet's atoms about its way.", "cell": [[14.728, 0.0, 0.0], [-7.364, 12.755, 0.0], [0.0, 0.0, 14.0]], "empty": ["C 1.19 -0.51 0.00", "C -1.14 1.99 0.00", "C 0.15 1.29 0.00", "C -1.18 3.46 0.00", "C 1.15 -1.98 0.00", "C 2.40 -2.75 0.00", "C 2.46 0.05 0.00", "C 3.68 -0.68 0.00", "C 1.28 2.10 0.00", "C 2.53 1.46 0.00", "C 0.02 4.21 0.00", "C 1.25 3.53 0.00", "C 3.66 -2.09 0.00", "C 3.73 2.15 0.00", "C -3.73 -0.74 0.00", "C -3.72 -2.15 0.00", "C -2.50 -2.86 0.00", "C -2.50 -0.04 0.00", "C -1.37 -0.79 0.00", "C -3.65 2.10 0.00", "C -2.43 1.38 0.00", "C 0.00 -4.21 0.00", "C -1.28 -2.15 0.00", "C -0.02 -2.79 0.00"], "landing_from_above": ["Sb -0.01 0.00 2.05", "C 1.41 -0.81 0.76", "C -1.24 2.19 0.40", "C 0.00 1.63 0.75", "C -1.23 3.56 0.05", "C 1.27 -2.16 0.42", "C 2.47 -2.85 0.08", "C 2.51 -0.02 0.43", "C 3.70 -0.71 0.08", "C 1.24 2.19 0.41", "C 2.47 1.43 0.39", "C 0.00 4.26 -0.03", "C 1.23 3.56 0.06", "C 3.69 -2.13 -0.01", "C 3.68 2.12 0.12", "C -3.70 -0.71 0.05", "C -3.69 -2.13 -0.04", "C -2.47 -2.85 0.05", "C -2.51 -0.02 0.40", "C -1.41 -0.81 0.74", "C -3.68 2.12 0.10", "C -2.47 1.43 0.37", "C 0.00 -4.25 0.12", "C -1.28 -2.16 0.41", "C 0.00 -2.86 0.39"], "top_of_the_path": ["Sb 0.00 0.00 -0.84", "C 1.62 -0.93 -1.01", "C -1.29 2.30 -0.64", "C 0.00 1.87 -1.02", "C -1.26 3.63 -0.20", "C 1.35 -2.27 -0.63", "C 2.52 -2.91 -0.19", "C 2.64 -0.03 -0.63", "C 3.78 -0.72 -0.19", "C 1.29 2.30 -0.64", "C 2.50 1.45 -0.53", "C 0.00 4.30 -0.06", "C 1.26 3.63 -0.19", "C 3.72 -2.15 -0.05", "C 3.69 2.13 -0.15", "C -3.78 -0.72 -0.20", "C -3.72 -2.15 -0.06", "C -2.52 -2.91 -0.19", "C -2.64 -0.03 -0.64", "C -1.62 -0.94 -1.02", "C -3.69 2.13 -0.15", "C -2.50 1.45 -0.54", "C 0.00 -4.26 -0.15", "C -1.35 -2.27 -0.64", "C 0.00 -2.89 -0.54"]}, "run_times": ["relaxation with r²SCAN+rVV10 in our DFT code (2 atoms): 4 s on 8 vCPUs (AMD EPYC).", "starting structures, relaxed by the learned potential PET-MAD-S 1.6 (71 atoms): 60 s on 4 vCPUs (AMD EPYC).", "r²SCAN+rVV10 relaxations in our DFT code, with searches for lower electronic states, 17 runs (71 to 72 atoms): 144 to 327 s each on 16 vCPUs (AMD EPYC, Intel Xeon).", "a search for resting places and paths, by the learned potential PET-MAD-S 1.6 (72 atoms): 831 s on 8 vCPUs (AMD EPYC).", "r²SCAN+rVV10 climbing elastic band in our DFT code, with a search for lower electronic states at its top (72 atoms): 739 s on 16 vCPUs (AMD EPYC).", "single points in our DFT code, with searches for lower electronic states, by r²SCAN+rVV10, rev-vdW-DF2, RPBE, 4 runs (1 to 72 atoms): 74 to 628 s each on 16 vCPUs (AMD EPYC, Intel Xeon).", "HSE06+rVV10 single point in our DFT code, started from r²SCAN+rVV10's, with searches for lower electronic states, 4 runs (1 to 72 atoms): 18 to 33 s each on one H200.", "single points in our DFT code, with searches for lower electronic states, by r²SCAN+rVV10 (71 atoms): 117 s on 16 vCPUs (AMD EPYC).", "r²SCAN+rVV10 relaxation of the solid metal in our DFT code (2 atoms): 18 s on 8 vCPUs (Intel Xeon)."]}